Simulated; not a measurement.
{"material": "amorphous Sn₅₅Zn₄₅ oxide", "family": "amorphous oxide semiconductors", "design": {"base": "Sn", "second": "Zn", "second_percent": 45, "third": null, "third_percent": 0, "fourth": null, "fourth_percent": 0}, "nominal_atomic_percent": {"O": 60.78, "Sn": 21.57, "Zn": 17.65}, "method": "One cell of this glass, which learned potentials quenched from the melt and DFT then relaxed. One cell's values scatter about the glass's. Springs kept the hot anions from pairing. So fast a quench leaves more disorder than a real glass has, and the composition may really crystallise or unmix. VASP then calculated the cells in r²SCAN+rVV10 at one k-point, without spin. A cell counts as relaxed if no force is over 0.15 eV/Å. A learned potential proposes how the ions follow a strain or a field, and directions in which it slides are pinned. That can leave one cell's modulus a fifth too high. The moduli are Voigt's averages, an upper bound. Neighbours are counted within 1.32 times the cation's usual distance to its three nearest anions, and their means are over the cations. The mean bond length averages each kind of bond's median. The formation energy is from the elements' crystals and molecules, whose runs had their own cutoff and k-meshes, with no correction. The electrons' responses are plain r²SCAN's. The spectrum is of independent electrons on a finer mesh, with the empty bands raised by HSE06's shift. Tauc's line is fitted where α is 30,000 to 200,000 per cm, and no gap is given where it ends well below the cells' lowest transitions. The index is at 633 nm, from ε∞ in a finite field, with that spectrum's dispersion.", "check_against_measurements": {"summary": "Against measurements on dense films and bulk glasses of oxides and oxynitrides, this method's mean error, and its root-mean-square error in a change, were: density 1% low and 5% (45 cases); Young's modulus 18% low and 21% (29 cases); index 1% high and 3% (34 cases); dielectric constant κ 3% low and 37% (76 cases); Tauc gap 13% low and 23% (31 cases, and 1 with no value). Over amorphous materials of all sorts, they were 1% high and 2% for 50 bond lengths, and 1% high and 13% for 53 coordination numbers. No formation energy or thermal conductivity was compared.", "properties": {"density": {"bar": "met", "least_change_taken_as_resolved": "12%"}, "Young's modulus": {"bar": "missed, with an error in a change of 21% (23% among films), against a bar of 11% and 64% for predicting no change", "least_change_taken_as_resolved": "26%"}, "refractive index": {"bar": "missed, with an error in a change of 4.1% among films, against a bar of 3.5% and 19% for predicting no change", "least_change_taken_as_resolved": "7%"}, "dielectric constant κ": {"bar": "missed, with an error in a change of 37% (45% among films), against a bar of 15% and 90% for predicting no change", "least_change_taken_as_resolved": "57%"}, "mean bond length": {"bar": "missed, with an error in a change of 2.7% among films, against a bar of 2% and 22% for predicting no change", "least_change_taken_as_resolved": "4%"}, "mean coordination number": {"bar": "missed, with an error in a change of 13% (15% among films), against a bar of 10% and 69% for predicting no change", "least_change_taken_as_resolved": "17%"}}}, "atoms_in_the_cell": {"O": 62, "Sn": 22, "Zn": 18}, "density_g_per_cm3": 6.428, "youngs_modulus_gpa": 117.298, "mean_coordination": 5.375, "mean_bond_length_angstrom": 2.051, "formation_energy_ev_per_atom": -1.709, "bulk_modulus_gpa": 121.335, "shear_modulus_gpa": 43.804, "failures": [], "structure_from_the_learned_potential": {"cubic_cell_side_angstrom": 10.755, "positions_angstrom": {"O": [[4.385, 4.918, 4.684], [6.101, 0.068, 10.31], [9.094, 5.008, 7.307], [5.846, 3.195, 9.005], [9.807, 10.295, 2.534], [4.0, 1.897, 1.926], [7.637, 1.648, 7.878], [9.406, 5.99, 4.33], [6.508, 5.379, 10.749], [2.337, 10.233, 5.004], [9.955, 10.669, 5.059], [6.45, 6.568, 5.404], [8.696, 3.202, 9.69], [8.071, 8.677, 4.767], [7.139, 6.633, 2.332], [0.814, 4.656, 5.624], [7.36, 7.729, 10.501], [9.002, 4.452, 1.535], [0.026, 0.116, 7.8], [4.557, 7.327, 2.884], [1.655, 6.437, 8.614], [2.71, 9.332, 8.17], [1.405, 0.398, 1.868], [6.471, 2.529, 0.726], [9.998, 5.653, 10.207], [9.446, 1.99, 1.216], [10.029, 2.406, 6.714], [6.223, 8.741, 8.34], [2.294, 1.93, 7.176], [2.404, 2.933, 4.05], [4.084, 5.549, 9.998], [4.165, 4.584, 1.854], [8.802, 10.635, 10.158], [0.03, 7.251, 6.548], [0.691, 9.458, 10.736], [6.39, 3.801, 3.246], [9.963, 7.97, 9.021], [5.009, 2.043, 4.939], [1.23, 3.607, 1.104], [7.39, 0.635, 5.407], [4.495, 6.958, 7.516], [10.667, 8.292, 4.078], [7.514, 9.165, 2.307], [8.424, 9.506, 7.239], [5.113, 9.346, 5.291], [1.462, 5.911, 2.996], [2.274, 7.471, 0.59], [8.789, 2.725, 4.09], [9.623, 7.326, 1.436], [3.412, 2.927, 9.999], [2.571, 7.344, 5.377], [4.578, 0.515, 7.634], [0.683, 3.949, 8.886], [3.684, 4.18, 7.284], [7.019, 1.035, 2.682], [6.659, 5.699, 8.066], [4.661, 9.807, 2.073], [4.796, 8.262, 10.577], [0.56, 1.628, 10.172], [2.168, 8.857, 2.866], [6.86, 4.007, 6.229], [3.396, 0.026, 10.556]], "Sn": [[8.826, 7.594, 3.217], [0.773, 6.502, 4.762], [2.544, 9.432, 0.982], [7.58, 3.778, 8.128], [8.279, 6.056, 0.586], [10.538, 6.027, 8.205], [4.321, 3.22, 3.469], [10.329, 3.581, 0.041], [5.183, 5.316, 6.509], [10.35, 0.275, 0.686], [0.61, 2.048, 8.184], [8.979, 0.677, 6.772], [7.929, 2.905, 2.247], [8.203, 9.01, 9.182], [5.474, 0.759, 1.335], [0.777, 10.183, 3.692], [3.602, 8.644, 4.248], [5.028, 3.931, 0.044], [4.623, 9.926, 9.148], [5.541, 6.77, 9.331], [5.912, 8.232, 1.584], [8.158, 10.513, 3.75]], "Zn": [[2.456, 3.558, 5.884], [4.202, 2.414, 8.198], [0.748, 9.329, 8.769], [3.048, 6.205, 1.814], [2.617, 4.735, 9.012], [1.416, 4.031, 2.904], [9.72, 8.71, 5.954], [10.075, 3.588, 5.16], [2.666, 0.052, 6.805], [6.914, 2.603, 4.934], [2.376, 2.004, 0.646], [5.382, 0.427, 5.827], [5.793, 5.774, 3.553], [0.4, 7.326, 0.259], [8.124, 5.64, 5.735], [7.507, 1.492, 9.856], [6.48, 8.347, 6.264], [2.659, 7.499, 7.347]]}}, "structure_relaxed_by_dft": {"cubic_cell_side_angstrom": 10.729, "positions_angstrom": {"O": [[4.34, 4.904, 4.674], [6.088, 0.046, 10.293], [9.068, 4.995, 7.282], [5.837, 3.186, 8.985], [9.779, 10.259, 2.52], [3.985, 1.877, 1.939], [7.623, 1.648, 7.856], [9.393, 5.959, 4.308], [6.49, 5.362, 10.724], [2.34, 10.22, 4.979], [9.942, 10.661, 5.043], [6.424, 6.558, 5.385], [8.683, 3.192, 9.662], [8.055, 8.653, 4.757], [7.129, 6.611, 2.325], [0.822, 4.661, 5.644], [7.34, 7.712, 10.476], [8.982, 4.446, 1.54], [0.03, 0.118, 7.783], [4.548, 7.298, 2.873], [1.646, 6.448, 8.618], [2.707, 9.312, 8.161], [1.398, 0.418, 1.861], [6.455, 2.52, 0.728], [9.964, 5.634, 10.175], [9.422, 1.989, 1.218], [10.007, 2.414, 6.697], [6.202, 8.721, 8.313], [2.295, 1.925, 7.159], [2.368, 2.898, 4.042], [4.069, 5.535, 9.982], [4.157, 4.559, 1.852], [8.775, 10.613, 10.144], [0.043, 7.23, 6.533], [0.684, 9.431, 10.708], [6.373, 3.79, 3.253], [9.923, 7.941, 8.989], [4.98, 2.039, 4.941], [1.239, 3.623, 1.081], [7.372, 0.633, 5.395], [4.479, 6.944, 7.502], [10.649, 8.273, 4.07], [7.482, 9.152, 2.299], [8.405, 9.493, 7.224], [5.111, 9.33, 5.261], [1.46, 5.888, 2.984], [2.279, 7.438, 0.569], [8.792, 2.701, 4.076], [9.608, 7.313, 1.427], [3.406, 2.903, 9.972], [2.581, 7.339, 5.356], [4.576, 0.511, 7.615], [0.682, 3.957, 8.847], [3.677, 4.173, 7.28], [6.998, 1.035, 2.685], [6.653, 5.693, 8.052], [4.643, 9.778, 2.091], [4.778, 8.241, 10.557], [0.552, 1.632, 10.142], [2.148, 8.837, 2.846], [6.834, 3.999, 6.21], [3.395, 0.032, 10.539]], "Sn": [[8.814, 7.574, 3.208], [0.787, 6.491, 4.747], [2.532, 9.397, 0.965], [7.565, 3.772, 8.105], [8.26, 6.043, 0.585], [10.521, 5.994, 8.174], [4.293, 3.207, 3.469], [10.304, 3.578, 0.043], [5.165, 5.306, 6.488], [10.325, 0.279, 0.684], [0.614, 2.052, 8.159], [8.967, 0.685, 6.749], [7.91, 2.902, 2.249], [8.179, 8.995, 9.162], [5.461, 0.749, 1.341], [0.774, 10.166, 3.682], [3.601, 8.639, 4.213], [5.013, 3.914, 0.046], [4.608, 9.9, 9.122], [5.52, 6.751, 9.31], [5.895, 8.206, 1.581], [8.14, 10.488, 3.741]], "Zn": [[2.459, 3.552, 5.868], [4.191, 2.4, 8.173], [0.739, 9.291, 8.74], [3.04, 6.173, 1.798], [2.604, 4.726, 8.996], [1.383, 4.005, 2.898], [9.7, 8.683, 5.956], [10.061, 3.598, 5.136], [2.659, 0.051, 6.782], [6.897, 2.593, 4.926], [2.37, 1.988, 0.65], [5.379, 0.427, 5.817], [5.775, 5.753, 3.543], [0.407, 7.284, 0.24], [8.101, 5.626, 5.705], [7.479, 1.491, 9.837], [6.461, 8.334, 6.255], [2.642, 7.486, 7.326]]}}, "run_times": ["melt and quench on the learned potential PET-MAD-S 1.6, 6 runs (102 atoms): 6,134 to 10,023 s each on 4 vCPUs (AMD EPYC, Intel Xeon).", "r²SCAN+rVV10 relaxation in VASP, 6 runs (102 atoms): 880 to 1,685 s each on 16 vCPUs (AMD EPYC).", "r²SCAN response to a field in VASP, 4 runs (102 atoms): 1,778 to 3,283 s each on 16 vCPUs (AMD EPYC, Intel Xeon).", "r²SCAN+rVV10 force constants in VASP, 4 runs (102 atoms): 1,636 to 2,735 s each on 16 vCPUs (AMD EPYC, Intel Xeon).", "r²SCAN+rVV10 elastic constants in VASP, 6 runs (102 atoms): 2,613 to 3,993 s each on 16 vCPUs (AMD EPYC, Intel Xeon).", "HSE06 levels in VASP, 4 runs (102 atoms): 275 to 459 s each on 16 vCPUs (AMD EPYC, Intel Xeon).", "r²SCAN optical spectrum in VASP, 4 runs (102 atoms): 1,607 to 1,860 s each on 16 vCPUs (AMD EPYC, Intel Xeon)."]}